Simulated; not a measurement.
{"fragment": "NH2", "formula": "H2N", "covered_by": "(MeCp)*, 3 in the cell, or 1.9 a nm²", "abbreviations": {"MeCp": "methylcyclopentadienyl, C6H7"}, "face": "Rh(111)", "about": "Part of a network of reactions for the thermal atomic layer deposition of Rh on itself. The slab was cut from the crystal at rev-vdW-DF2's lattice (a = 3.811 Å), and is 6.6 Å thick, with its lowest 50% of atoms held. In rev-vdW-DF2's tests of this slab with Cl, CO and an adatom, a finer k-mesh than the energies' moved an energy of adsorption by up to 0.01 eV (0.6%), a wider cell (where the site was the same) by 0.04 eV (2.1%), and more held layers by 0.06 eV (3.0%), where the percentages are of those energies' mean size. The clean slab has no moment in rev-vdW-DF2, but r²SCAN+rVV10 has a magnetic state that is 3 meV an atom lower, which isn't used.", "method": "Plane-wave PAW DFT in our DFT code. rev-vdW-DF2 made the structures and vibrations, from starts that learned potentials proposed, and r²SCAN+rVV10, optB88-vdW and RPBE are single points on those structures. optB88-vdW is close kin to rev-vdW-DF2, so their agreement shows little. RPBE has no dispersion, so it binds large fragments too weakly, to the slab and to each other. A star marks what is adsorbed. Energies are electronic, with no zero-point energy unless they say so. PET-MAD ran with D3 dispersion. The slab is Rh100, with its lowest 50 atoms held, in a cell of 1.57 nm² by 25 Å, with a dipole correction. Its k-mesh is 2×2 shifted for structures and 3×3 for energies, which are extrapolated from a Gaussian smearing of 0.2 eV. Each energy had a search for lower electronic states. rev-vdW-DF2's also tested for a magnet, and the other methods have spin only where it found one. In a bond or a structure the slab's atoms are marked (s) and the layer's (l), and z is from the slab's highest atom under the layer alone. Atoms count as bonded within 1.22 times the sum of their covalent radii plus 0.1 Å, and hollows of different stacking aren't told apart. Wavenumbers are with the slab held still, so by the reduced mass the stretch of a bond to one of its atoms is too low, by up to about half where that atom is much the lighter. The layer is held still too, so the stretch of a heavy atom's bond to one of its light atoms can be several times too low. The layer's copies are spectators, and whatever the equation names is added to them. Every structure has that same count, which stay whole on the slab but are arranged anew, and its energy is taken against the layer alone, as its own search arranged it, which needn't be the lowest way. What is added can squeeze the spectators into the rest of a small cell, which can cost more than on a wide face at this coverage. Only a metal atom that is added, bare or in a complex, may bond to spectators, and not if one of its ligands is their like. Any other bond to one counts as another species, and so as another step. Whether such a layer would form, or last at a process's temperature, isn't tested here.", "the_layer_alone_in_rev-vdW-DF2": {"copies_by_their_bonds": {"C to 1 Rh (×5)": 3}}, "known_errors": ["Against 9 binding energies of H, O and small molecules on Ru, Rh and Ir, derived from measurements, the mean absolute error was 0.33 eV (29% of the mean size) in rev-vdW-DF2, 0.49 (43%) in r²SCAN+rVV10, 0.33 (29%) in optB88-vdW and 0.29 (25%) in RPBE. In rev-vdW-DF2, all of them were too strong. RPBE's error is mostly that of NH₃ and two alkanes, which it binds too weakly or not at all. In rev-vdW-DF2, 7 differences between them of over 0.2 eV (0.61 on average) were 25% off, and 100% had the right sign. So rev-vdW-DF2 missed our pass mark (0.2 eV and 25%, with differences under 50% off and 85% right in sign). Trends between faces are barely tested. No measured case had a halogen, a precursor or a large ligand, or was on Mo or a compound.", "That check is of clean faces. Among spectators only two values were checked, water's binding among O on Ru and CO's barrier to burning among O on Rh (with 0.44 of a layer, against the measured 0.5), and the mean absolute error was 0.18 eV (20% of the mean size) in rev-vdW-DF2, 0.33 (37%) in r²SCAN+rVV10, 0.18 (21%) in optB88-vdW and 0.27 (30%) in RPBE. These are too few for a pass.", "A lower arrangement may exist. A fragment that is no step's reactant has seldom had such a start.", "Of 161 random states and tops on covered faces, a search twice as long from another seed found one lower by over 0.1 eV for 29 (18%), by 1.12 eV at most, and only a higher one for 25. It found one for 1 of the 2 that had none.", "In 14 random cases with no spin in the narrower cells, VASP's r²SCAN+rVV10 gave the saddles' heights over their two ends within 0.008 eV of this program's on average (1.0% of their mean size), and 0.04 eV at worst."], "search": "The learned potential PET-MAD relaxed 69 starts, and then 32 changes to the lowest. Some were set aside, as a spectator broke up (7 starts); it bonded to a spectator (1 start). Another learned potential relaxed the lowest again. DFT relaxed 4 of the proposed structures.", "reaction": "NH3(g) → NH2* + 0.5 H2(g)", "its_energy_eV": {"covered": {"rev-vdW-DF2": -0.31, "r²SCAN+rVV10": -0.37, "optB88-vdW": -0.33, "RPBE": 0.22, "range": "0.59 eV, 192% of their mean size (0.06 eV without RPBE)", "signs": "differ, but only by RPBE's"}, "clean": {"rev-vdW-DF2": -0.48, "r²SCAN+rVV10": -0.57, "optB88-vdW": -0.48, "RPBE": 0.08}}, "rise_from_the_clean_face_eV": {"rev-vdW-DF2": 0.18, "r²SCAN+rVV10": 0.2, "optB88-vdW": 0.15, "RPBE": 0.14, "range": "0.06 eV, 36% of their mean size (0.05 eV without RPBE)", "signs": "agree"}, "in_rev-vdW-DF2": {"bonded": "N to 2 Rh", "bonded_on_the_clean_face": "N to 2 Rh", "bonds_to_the_slab_Å": {"N1–Rh(s)": [2.07, 2.07]}, "own_bonds_Å": {"N1–H2": 1.02, "N1–H3": 1.02}, "bader_charge_e": -0.27, "bader_charges_e": {"N1": -0.98, "H2": 0.35, "H3": 0.36}, "work_function_eV": {"the_layer_alone": 3.85, "with_it": 3.71}, "wavenumbers_cm-1": "177 316 460 616 651 689 1461 3314 3410", "to_the_nearest_spectators_Å": ["H2–H(l) 2.70", "H2–H(l) 3.23", "N1–H(l) 3.73"], "structure_Å": "N1 0.00 0.00 1.48; H2 0.00 -0.84 2.07; H3 0.00 0.84 2.07; Rh(s) -1.32 0.05 -0.11; Rh(s) 1.33 0.04 -0.10; H(l) -0.52 -3.47 2.35; H(l) 1.91 -3.41 2.45; H(l) 3.60 -0.13 2.43"}, "notes": ["Some of the clean face's values are from a cell of another width."], "run_times": ["a search for a fragment's layers with the learned potential PET-MAD (191 atoms): 3,828 s on 16 vCPUs (AMD EPYC).", "anneals by molecular dynamics, and relaxations with a learned potential, and not DFT (139 atoms): 109 s on one shared H100.", "relaxations with a learned potential, and not DFT, 2 runs (139 to 142 atoms): 2 s each on one shared H100.", "rev-vdW-DF2 relaxation of a slab in our DFT code, 9 runs (139 to 142 atoms): 175 to 678 s each on 16 vCPUs (AMD EPYC, Intel Xeon).", "a run of our DFT code that needed more memory (139 atoms): 1,418 s on 16 vCPUs (AMD EPYC).", "rev-vdW-DF2 single point on a slab in our DFT code, with a search for lower electronic states (139 atoms): 635 s on 32 vCPUs (AMD EPYC).", "a search for a fragment's poses with the learned potential PET-MAD (103 atoms): 96 s on 16 vCPUs (AMD EPYC).", "a search for a fragment's poses among spectators with the learned potential PET-MAD (142 atoms): 372 s on 16 vCPUs (AMD EPYC).", "rev-vdW-DF2 single point on a slab in our DFT code, with a search for lower electronic states, 3 runs (139 to 142 atoms): 92 to 1,276 s each on 16 vCPUs (AMD EPYC, Intel Xeon).", "r²SCAN+rVV10 single point on a slab in our DFT code, with a search for lower electronic states, 2 runs (139 to 142 atoms): 759 to 1,041 s each on 16 vCPUs (Intel Xeon).", "optB88-vdW single point on a slab in our DFT code, with a search for lower electronic states, 2 runs (139 to 142 atoms): 117 to 456 s each on 16 vCPUs (Intel Xeon).", "RPBE single point on a slab in our DFT code, with a search for lower electronic states, 2 runs (139 to 142 atoms): 117 to 168 s each on 16 vCPUs (AMD EPYC, Intel Xeon).", "rev-vdW-DF2 force constants of an adsorbate by finite differences in our DFT code (142 atoms): 815 s on 16 vCPUs (Intel Xeon)."]}